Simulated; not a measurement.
{"material": "amorphous Sm₀.₉Zr₀.₁O₁.₅₅ on 4H-SiC", "family": "amorphous insulators on GaN and silicon carbide", "design": {"channel": "4H-SiC", "host": "Sm", "guest": "Zr", "share": 0.1, "nitrogen": 0}, "what": "one periodic stack of partly crystallised Sm₀.₉Zr₀.₁O₁.₅₅ and 4H-SiC(0001), with two interfaces", "formula": "Sm32Zr3C120H24O66Si120", "method": "Quenched from the melt with the learned potential PET-MAD, and partly relaxed in r²SCAN (our DFT code) with the channel's inner planes held. The barriers use this stack's line-up, HSE06 edges for the channel, and dielectric-dependent PBE0 edges for the vibrating glass. The channel is two mirrored halves, whose backs are capped with hydrogen and face each other across a gap.", "check_against_measurements": {"summary": "Barriers for holes were compared with 18 photoemission values from three groups, mostly of simple oxides on GaN. A change of insulator within one group's values was 0.63 eV off, against 1.03 eV for predicting no change, but among the metal oxides alone it was hardly better than predicting no change. Barriers for electrons failed the same check (1.6 eV off, no better than no change), and oxynitrides, the interface's own dipole and the other properties are unchecked.", "properties": {"barrier for holes": {"bar": "missed, with an error in a change of 0.63 eV, where 0.5 was allowed and predicting no change gives 1.03", "least_change_taken_as_resolved": "0.65 eV"}}, "failed": {"barrier for electrons": "an error in a change of 1.63 eV, against a bar of 0.50 and 1.60 for predicting no change"}}, "known_limit": "Against 12 measured cases on GaN and SiC, ten of this method's conduction edges were within about 0.8 eV, as often high as low. MgO's was about 3 eV too low, and that of an oxide of Al and Ti 1.5 eV too high. So a change in the barrier for electrons between insulators was no better than predicting none. Where our DFT code holds a lanthanide's 4f shell in the core, it uses pslibrary's PAW files with an added f projector. That projector was set by agreement with VASP, so a repeat in VASP isn't wholly independent.", "caveats": ["The learned potential treated Sm as Y. DFT has Sm with its 4f shell in the core, so the edges leave out any 4f levels.", "By our own rule, a cell is partly crystallised if its cations' strongest Bragg peak is over half a perfect crystal's. Glassy ones have 0.15 to 0.4 of it, and some lie between.", "The hybrid's gaps of these glasses can miss those of real films by about 2 eV either way. Silica's is 9.9 eV against a measured 8.9 (Afanas'ev and Stesmans, 2000), and MgO's barriers on GaN are 2.3 eV for holes and 0.1 for electrons, against a measured 1.2 and 2.8 (Supardan and colleagues, 2019)."], "caution": "Some of these results are doubtful; see the notes after them.", "quench_ps": 13.8, "partly_crystallised": true, "strongest_bragg_peak_of_the_cations": 0.561, "barriers_ev": {"electrons": -0.719, "holes": 2.854}, "r2scan_gap_at_one_k_point_ev": 1.431, "largest_force_left_ev_angstrom": 0.256, "structure_from_learned_potential": {"lattice_angstrom": [[9.228, 5.328, 0.0], [-9.228, 5.328, 0.0], [0.0, 0.0, 44.931]], "sites_fractional": [["Si", 0.0005, 0.5048, 0.6092], ["Si", 0.1684, 0.8396, 0.6119], ["Si", 0.0011, 0.0083, 0.61], ["Si", 0.1651, 0.34, 0.6113], ["Si", 0.3366, 0.6723, 0.6106], ["Si", 0.3315, 0.1747, 0.6102], ["Si", 0.4965, 0.5017, 0.6097], ["Si", 0.6664, 0.8405, 0.6099], ["Si", 0.5013, 0.0055, 0.6107], ["Si", 0.6638, 0.3351, 0.609], ["Si", 0.8308, 0.6715, 0.6102], ["Si", 0.8346, 0.1724, 0.61], ["C", 0.1682, 0.6729, 0.5968], ["C", 0.3332, 0.0055, 0.5973], ["C", 0.1666, 0.1738, 0.5959], ["C", 0.3325, 0.5043, 0.596], ["C", 0.5002, 0.8391, 0.596], ["C", 0.4987, 0.337, 0.5955], ["C", 0.665, 0.6708, 0.5965], ["C", 0.8335, 0.0046, 0.5957], ["C", 0.6662, 0.1698, 0.5957], ["C", 0.8327, 0.5048, 0.5962], ["C", 0.0007, 0.8373, 0.5971], ["C", 0.0, 0.3388, 0.596], ["Si", 0.1671, 0.668, 0.5544], ["Si", 0.3331, 0.0007, 0.5546], ["Si", 0.1667, 0.1682, 0.5541], ["Si", 0.3329, 0.5006, 0.5542], ["Si", 0.5, 0.8344, 0.5541], ["Si", 0.4994, 0.3337, 0.5538], ["Si", 0.6663, 0.6674, 0.5541], ["Si", 0.8333, 0.0007, 0.554], ["Si", 0.6663, 0.1667, 0.5539], ["Si", 0.8333, 0.5009, 0.5539], ["Si", 0.0004, 0.8338, 0.5545], ["Si", 0.0002, 0.3341, 0.5541], ["C", 0.1667, 0.5, 0.54], ["C", 0.3333, 0.8333, 0.54], ["C", 0.1667, 1.0, 0.54], ["C", 0.3333, 0.3333, 0.54], ["C", 0.5, 0.6667, 0.54], ["C", 0.5, 0.1667, 0.54], ["C", 0.6667, 0.5, 0.54], ["C", 0.8333, 0.8333, 0.54], ["C", 0.6667, 1.0, 0.54], ["C", 0.8333, 0.3333, 0.54], ["C", 0.0, 0.6667, 0.54], ["C", 0.0, 0.1667, 0.54], ["Si", 0.1667, 0.5, 0.4978], ["Si", 0.3333, 0.8333, 0.4978], ["Si", 0.1667, 1.0, 0.4978], ["Si", 0.3333, 0.3333, 0.4978], ["Si", 0.5, 0.6667, 0.4978], ["Si", 0.5, 0.1667, 0.4978], ["Si", 0.6667, 0.5, 0.4978], ["Si", 0.8333, 0.8333, 0.4978], ["Si", 0.6667, 1.0, 0.4978], ["Si", 0.8333, 0.3333, 0.4978], ["Si", 0.0, 0.6667, 0.4978], ["Si", 0.0, 0.1667, 0.4978], ["C", 0.1667, 0.6667, 0.4838], ["C", 0.3333, 0.0, 0.4838], ["C", 0.1667, 0.1667, 0.4838], ["C", 0.3333, 0.5, 0.4838], ["C", 0.5, 0.8333, 0.4838], ["C", 0.5, 0.3333, 0.4838], ["C", 0.6667, 0.6667, 0.4838], ["C", 0.8333, 0.0, 0.4838], ["C", 0.6667, 0.1667, 0.4838], ["C", 0.8333, 0.5, 0.4838], ["C", 0.0, 0.8333, 0.4838], ["C", 0.0, 0.3333, 0.4838], ["Si", 0.1667, 0.6667, 0.4418], ["Si", 0.3333, 0.0, 0.4418], ["Si", 0.1667, 0.1667, 0.4418], ["Si", 0.3333, 0.5, 0.4418], ["Si", 0.5, 0.8333, 0.4418], ["Si", 0.5, 0.3333, 0.4418], ["Si", 0.6667, 0.6667, 0.4418], ["Si", 0.8333, 0.0, 0.4418], ["Si", 0.6667, 0.1667, 0.4418], ["Si", 0.8333, 0.5, 0.4418], ["Si", 0.0, 0.8333, 0.4418], ["Si", 0.0, 0.3333, 0.4418], ["C", 1.0, 0.5, 0.4279], ["C", 0.1667, 0.8333, 0.4279], ["C", 0.0, 0.0, 0.4279], ["C", 0.1667, 0.3333, 0.4279], ["C", 0.3333, 0.6667, 0.4279], ["C", 0.3333, 0.1667, 0.4279], ["C", 0.5, 0.5, 0.4279], ["C", 0.6667, 0.8333, 0.4279], ["C", 0.5, 1.0, 0.4279], ["C", 0.6667, 0.3333, 0.4279], ["C", 0.8333, 0.6667, 0.4279], ["C", 0.8333, 0.1667, 0.4279], ["Si", 1.0, 0.5, 0.3858], ["Si", 0.1667, 0.8333, 0.3858], ["Si", 0.0, 0.0, 0.3858], ["Si", 0.1667, 0.3333, 0.3858], ["Si", 0.3333, 0.6667, 0.3858], ["Si", 0.3333, 0.1667, 0.3858], ["Si", 0.5, 0.5, 0.3858], ["Si", 0.6667, 0.8333, 0.3858], ["Si", 0.5, 1.0, 0.3858], ["Si", 0.6667, 0.3333, 0.3858], ["Si", 0.8333, 0.6667, 0.3858], ["Si", 0.8333, 0.1667, 0.3858], ["C", 0.1667, 0.6667, 0.3717], ["C", 0.3333, 0.0, 0.3717], ["C", 0.1667, 0.1667, 0.3717], ["C", 0.3333, 0.5, 0.3717], ["C", 0.5, 0.8333, 0.3717], ["C", 0.5, 0.3333, 0.3717], ["C", 0.6667, 0.6667, 0.3717], ["C", 0.8333, 0.0, 0.3717], ["C", 0.6667, 0.1667, 0.3717], ["C", 0.8333, 0.5, 0.3717], ["C", 0.0, 0.8333, 0.3717], ["C", 0.0, 0.3333, 0.3717], ["H", 0.1667, 0.6667, 0.3479], ["H", 0.3333, 0.0, 0.3479], ["H", 0.1667, 0.1667, 0.3479], ["H", 0.3333, 0.5, 0.3479], ["H", 0.5, 0.8333, 0.3479], ["H", 0.5, 0.3333, 0.3479], ["H", 0.6667, 0.6667, 0.3479], ["H", 0.8333, 0.0, 0.3479], ["H", 0.6667, 0.1667, 0.3479], ["H", 0.8333, 0.5, 0.3479], ["H", 0.0, 0.8333, 0.3479], ["H", 0.0, 0.3333, 0.3479], ["Si", 0.0088, 0.5054, 0.0018], ["Si", 0.1739, 0.8342, 0.0013], ["Si", 0.0051, 0.9966, 0.999], ["Si", 0.1671, 0.3286, 0.9994], ["Si", 0.3381, 0.6625, 0.0013], ["Si", 0.3381, 0.1664, 0.9984], ["Si", 0.5058, 0.5018, 0.0001], ["Si", 0.6674, 0.8329, 0.999], ["Si", 0.5051, 0.0004, 0.9986], ["Si", 0.6731, 0.3341, 0.9999], ["Si", 0.839, 0.6666, 0.9992], ["Si", 0.8383, 0.1689, 0.0009], ["C", 0.1743, 0.669, 0.0153], ["C", 0.3395, 0.0027, 0.0136], ["C", 0.1702, 0.1641, 0.0131], ["C", 0.3354, 0.4947, 0.0142], ["C", 0.5028, 0.8335, 0.0138], ["C", 0.5042, 0.333, 0.0129], ["C", 0.6717, 0.6684, 0.0136], ["C", 0.8375, 0.9993, 0.0128], ["C", 0.6699, 0.1667, 0.0139], ["C", 0.8377, 0.5005, 0.014], ["C", 0.0045, 0.8322, 0.0138], ["C", 0.0049, 0.3351, 0.0144], ["Si", 0.1681, 0.6673, 0.0567], ["Si", 0.3347, 0.0009, 0.0558], ["Si", 0.1674, 0.1661, 0.0556], ["Si", 0.3335, 0.4987, 0.0561], ["Si", 0.5006, 0.8337, 0.0558], ["Si", 0.5004, 0.333, 0.0556], ["Si", 0.6675, 0.6672, 0.0557], ["Si", 0.834, 0.9995, 0.0555], ["Si", 0.6669, 0.1665, 0.0559], ["Si", 0.8337, 0.5001, 0.0561], ["Si", 0.0004, 0.8332, 0.0559], ["Si", 0.001, 0.3336, 0.0562], ["C", 0.1667, 0.5, 0.0699], ["C", 0.3333, 0.8333, 0.0699], ["C", 0.1667, 1.0, 0.0699], ["C", 0.3333, 0.3333, 0.0699], ["C", 0.5, 0.6667, 0.0699], ["C", 0.5, 0.1667, 0.0699], ["C", 0.6667, 0.5, 0.0699], ["C", 0.8333, 0.8333, 0.0699], ["C", 0.6667, 1.0, 0.0699], ["C", 0.8333, 0.3333, 0.0699], ["C", 0.0, 0.6667, 0.0699], ["C", 0.0, 0.1667, 0.0699], ["Si", 0.1667, 0.5, 0.1121], ["Si", 0.3333, 0.8333, 0.1121], ["Si", 0.1667, 1.0, 0.1121], ["Si", 0.3333, 0.3333, 0.1121], ["Si", 0.5, 0.6667, 0.1121], ["Si", 0.5, 0.1667, 0.1121], ["Si", 0.6667, 0.5, 0.1121], ["Si", 0.8333, 0.8333, 0.1121], ["Si", 0.6667, 1.0, 0.1121], ["Si", 0.8333, 0.3333, 0.1121], ["Si", 0.0, 0.6667, 0.1121], ["Si", 0.0, 0.1667, 0.1121], ["C", 0.1667, 0.6667, 0.1261], ["C", 0.3333, 0.0, 0.1261], ["C", 0.1667, 0.1667, 0.1261], ["C", 0.3333, 0.5, 0.1261], ["C", 0.5, 0.8333, 0.1261], ["C", 0.5, 0.3333, 0.1261], ["C", 0.6667, 0.6667, 0.1261], ["C", 0.8333, 0.0, 0.1261], ["C", 0.6667, 0.1667, 0.1261], ["C", 0.8333, 0.5, 0.1261], ["C", 0.0, 0.8333, 0.1261], ["C", 0.0, 0.3333, 0.1261], ["Si", 0.1667, 0.6667, 0.1681], ["Si", 0.3333, 0.0, 0.1681], ["Si", 0.1667, 0.1667, 0.1681], ["Si", 0.3333, 0.5, 0.1681], ["Si", 0.5, 0.8333, 0.1681], ["Si", 0.5, 0.3333, 0.1681], ["Si", 0.6667, 0.6667, 0.1681], ["Si", 0.8333, 0.0, 0.1681], ["Si", 0.6667, 0.1667, 0.1681], ["Si", 0.8333, 0.5, 0.1681], ["Si", 0.0, 0.8333, 0.1681], ["Si", 0.0, 0.3333, 0.1681], ["C", 1.0, 0.5, 0.182], ["C", 0.1667, 0.8333, 0.182], ["C", 0.0, 0.0, 0.182], ["C", 0.1667, 0.3333, 0.182], ["C", 0.3333, 0.6667, 0.182], ["C", 0.3333, 0.1667, 0.182], ["C", 0.5, 0.5, 0.182], ["C", 0.6667, 0.8333, 0.182], ["C", 0.5, 1.0, 0.182], ["C", 0.6667, 0.3333, 0.182], ["C", 0.8333, 0.6667, 0.182], ["C", 0.8333, 0.1667, 0.182], ["Si", 1.0, 0.5, 0.2242], ["Si", 0.1667, 0.8333, 0.2242], ["Si", 0.0, 0.0, 0.2242], ["Si", 0.1667, 0.3333, 0.2242], ["Si", 0.3333, 0.6667, 0.2242], ["Si", 0.3333, 0.1667, 0.2242], ["Si", 0.5, 0.5, 0.2242], ["Si", 0.6667, 0.8333, 0.2242], ["Si", 0.5, 1.0, 0.2242], ["Si", 0.6667, 0.3333, 0.2242], ["Si", 0.8333, 0.6667, 0.2242], ["Si", 0.8333, 0.1667, 0.2242], ["C", 0.1667, 0.6667, 0.2382], ["C", 0.3333, 0.0, 0.2382], ["C", 0.1667, 0.1667, 0.2382], ["C", 0.3333, 0.5, 0.2382], ["C", 0.5, 0.8333, 0.2382], ["C", 0.5, 0.3333, 0.2382], ["C", 0.6667, 0.6667, 0.2382], ["C", 0.8333, 0.0, 0.2382], ["C", 0.6667, 0.1667, 0.2382], ["C", 0.8333, 0.5, 0.2382], ["C", 0.0, 0.8333, 0.2382], ["C", 0.0, 0.3333, 0.2382], ["H", 0.1667, 0.6667, 0.262], ["H", 0.3333, 0.0, 0.262], ["H", 0.1667, 0.1667, 0.262], ["H", 0.3333, 0.5, 0.262], ["H", 0.5, 0.8333, 0.262], ["H", 0.5, 0.3333, 0.262], ["H", 0.6667, 0.6667, 0.262], ["H", 0.8333, 0.0, 0.262], ["H", 0.6667, 0.1667, 0.262], ["H", 0.8333, 0.5, 0.262], ["H", 0.0, 0.8333, 0.262], ["H", 0.0, 0.3333, 0.262], ["O", 0.0044, 0.6941, 0.796], ["O", 0.8602, 0.1128, 0.7519], ["Sm", 0.0036, 0.6976, 0.7444], ["Sm", 0.6245, 0.3119, 0.7264], ["O", 0.4859, 0.783, 0.7662], ["Sm", 0.3095, 0.5451, 0.7452], ["O", 0.1583, 0.3147, 0.9627], ["O", 0.7886, 0.4235, 0.8958], ["O", 0.0929, 0.3969, 0.7796], ["O", 0.9529, 0.8325, 0.8412], ["O", 0.3011, 0.3909, 0.8574], ["Zr", 0.8169, 0.4822, 0.6724], ["O", 0.6183, 0.9774, 0.8607], ["O", 0.999, 0.5131, 0.6464], ["Sm", 0.1745, 0.654, 0.6757], ["O", 0.024, 0.5244, 0.9656], ["O", 0.8324, 0.1727, 0.6458], ["O", 0.6652, 0.3397, 0.6452], ["O", 0.6613, 0.8446, 0.6464], ["O", 0.809, 0.3206, 0.6998], ["Sm", 0.9489, 0.1452, 0.7979], ["Sm", 0.8727, 0.3695, 0.935], ["O", 0.8058, 0.2474, 0.8143], ["Sm", 0.3128, 0.3515, 0.6794], ["Sm", 0.958, 0.1197, 0.9314], ["O", 0.1865, 0.3141, 0.7269], ["O", 0.7483, 0.6664, 0.8846], ["O", 0.0048, 0.0127, 0.6457], ["Sm", 0.9352, 0.6413, 0.8724], ["O", 0.2126, 0.9056, 0.7614], ["Sm", 0.1764, 0.9737, 0.9306], ["O", 0.6816, 0.3363, 0.9628], ["O", 0.4884, 0.4955, 0.6462], ["O", 0.8469, 0.1799, 0.9646], ["O", 0.8213, 0.6685, 0.6476], ["Sm", 0.7311, 0.879, 0.7487], ["Sm", 0.2374, 0.1393, 0.744], ["O", 0.4045, 0.2387, 0.7077], ["O", 0.5738, 0.2193, 0.8552], ["O", 0.326, 0.7816, 0.8459], ["Sm", 0.6182, 0.6623, 0.6778], ["O", 0.4784, 0.2002, 0.7648], ["Sm", 0.802, 0.2552, 0.865], ["Sm", 0.2389, 0.5671, 0.8683], ["O", 0.3319, 0.1863, 0.6467], ["O", 0.8307, 0.749, 0.7569], ["Sm", 0.5205, 0.2574, 0.9282], ["O", 0.8454, 0.4356, 0.7579], ["Sm", 0.5633, 0.4869, 0.8616], ["Zr", 0.4311, 0.0011, 0.8614], ["Zr", 0.1716, 0.1761, 0.8597], ["O", 0.1422, 0.1346, 0.9028], ["Sm", 0.9727, 0.8683, 0.6791], ["Sm", 0.3288, 0.4699, 0.9337], ["Sm", 0.7875, 0.8816, 0.8633], ["O", 0.1016, 0.7723, 0.9037], ["Sm", 0.3582, 0.0508, 0.6781], ["O", 0.0157, 0.9943, 0.9619], ["Sm", 0.9704, 0.3333, 0.7337], ["O", 0.5127, 0.0042, 0.9623], ["O", 0.7691, 0.8787, 0.701], ["O", 0.3422, 0.1636, 0.9609], ["O", 0.5937, 0.6837, 0.8376], ["O", 0.1658, 0.3483, 0.6473], ["O", 0.0133, 0.4951, 0.8513], ["O", 0.8415, 0.6664, 0.9629], ["O", 0.505, 0.0107, 0.6477], ["O", 0.6825, 0.5071, 0.7001], ["Sm", 0.531, 0.8344, 0.8168], ["O", 0.1547, 0.9809, 0.708], ["O", 0.1544, 0.5898, 0.7261], ["O", 0.1753, 0.8456, 0.6498], ["O", 0.4166, 0.033, 0.9058], ["O", 0.3388, 0.6774, 0.6467], ["O", 0.3961, 0.6952, 0.9072], ["O", 0.5273, 0.0473, 0.7126], ["O", 0.3361, 0.6456, 0.9652], ["O", 0.6585, 0.8303, 0.9623], ["O", 0.5108, 0.5085, 0.9635], ["O", 0.7081, 0.4846, 0.8238], ["Sm", 0.606, 0.2534, 0.8066], ["Sm", 0.4322, 0.9654, 0.7572], ["O", 0.7864, 0.9091, 0.9111], ["O", 0.9841, 0.6683, 0.6955], ["O", 0.7897, 0.1644, 0.909], ["Sm", 0.6881, 0.0308, 0.6761], ["Sm", 0.1975, 0.6793, 0.9349], ["Sm", 0.6993, 0.6797, 0.9332], ["O", 0.1825, 0.8361, 0.9649], ["O", 0.1161, 0.4618, 0.9109], ["O", 0.4896, 0.4253, 0.9082], ["O", 0.4613, 0.0051, 0.808], ["Sm", 0.7965, 0.7047, 0.8047], ["O", 0.2685, 0.057, 0.8501], ["O", 0.4279, 0.5736, 0.7056], ["O", 0.1331, 0.101, 0.7942], ["Sm", 0.5902, 0.9356, 0.9249], ["Sm", 0.9663, 0.4755, 0.8022], ["Sm", 0.1618, 0.9206, 0.8095], ["O", 0.9684, 0.1311, 0.8507], ["O", 0.7641, 0.9122, 0.8017]]}, "structure_after_r2scan": {"lattice_angstrom": [[9.228, 5.328, 0.0], [-9.228, 5.328, 0.0], [0.0, 0.0, 44.931]], "sites_fractional": [["Si", 0.9931, 0.4985, 0.6078], ["Si", 0.162, 0.8323, 0.6112], ["Si", 0.0002, 0.0082, 0.6102], ["Si", 0.1614, 0.3429, 0.6101], ["Si", 0.3369, 0.6724, 0.6099], ["Si", 0.3296, 0.1682, 0.6092], ["Si", 0.4907, 0.4939, 0.6084], ["Si", 0.6652, 0.8367, 0.6087], ["Si", 0.4998, 0.0018, 0.6093], ["Si", 0.66, 0.3299, 0.608], ["Si", 0.8244, 0.6637, 0.609], ["Si", 0.8327, 0.1696, 0.6088], ["C", 0.1648, 0.6674, 0.5967], ["C", 0.3295, 0.9993, 0.5967], ["C", 0.1655, 0.174, 0.5963], ["C", 0.3301, 0.5032, 0.5954], ["C", 0.4996, 0.8368, 0.5951], ["C", 0.4955, 0.3314, 0.5946], ["C", 0.66, 0.6653, 0.5959], ["C", 0.8328, 0.002, 0.5953], ["C", 0.6644, 0.1665, 0.595], ["C", 0.8278, 0.5002, 0.595], ["C", 0.9957, 0.8342, 0.5973], ["C", 0.9964, 0.3354, 0.5946], ["Si", 0.1668, 0.667, 0.5542], ["Si", 0.3326, 0.9996, 0.5542], ["Si", 0.1665, 0.1685, 0.5541], ["Si", 0.3325, 0.5005, 0.5537], ["Si", 0.5, 0.8339, 0.5536], ["Si", 0.499, 0.3327, 0.5533], ["Si", 0.6653, 0.6663, 0.5538], ["Si", 0.8334, 0.0004, 0.5538], ["Si", 0.6662, 0.1662, 0.5535], ["Si", 0.8323, 0.5, 0.5534], ["Si", 0.9993, 0.8334, 0.5544], ["Si", 0.9996, 0.3334, 0.5533], ["C", 0.1667, 0.5, 0.54], ["C", 0.3333, 0.8333, 0.54], ["C", 0.1667, 1.0, 0.54], ["C", 0.3333, 0.3333, 0.54], ["C", 0.5, 0.6667, 0.54], ["C", 0.5, 0.1667, 0.54], ["C", 0.6667, 0.5, 0.54], ["C", 0.8333, 0.8333, 0.54], ["C", 0.6667, 1.0, 0.54], ["C", 0.8333, 0.3333, 0.54], ["C", 0.0, 0.6667, 0.54], ["C", 0.0, 0.1667, 0.54], ["Si", 0.1667, 0.5, 0.4978], ["Si", 0.3333, 0.8333, 0.4978], ["Si", 0.1667, 1.0, 0.4978], ["Si", 0.3333, 0.3333, 0.4978], ["Si", 0.5, 0.6667, 0.4978], ["Si", 0.5, 0.1667, 0.4978], ["Si", 0.6667, 0.5, 0.4978], ["Si", 0.8333, 0.8333, 0.4978], ["Si", 0.6667, 1.0, 0.4978], ["Si", 0.8333, 0.3333, 0.4978], ["Si", 0.0, 0.6667, 0.4978], ["Si", 0.0, 0.1667, 0.4978], ["C", 0.1667, 0.6667, 0.4838], ["C", 0.3333, 0.0, 0.4838], ["C", 0.1667, 0.1667, 0.4838], ["C", 0.3333, 0.5, 0.4838], ["C", 0.5, 0.8333, 0.4838], ["C", 0.5, 0.3333, 0.4838], ["C", 0.6667, 0.6667, 0.4838], ["C", 0.8333, 0.0, 0.4838], ["C", 0.6667, 0.1667, 0.4838], ["C", 0.8333, 0.5, 0.4838], ["C", 0.0, 0.8333, 0.4838], ["C", 0.0, 0.3333, 0.4838], ["Si", 0.1667, 0.6667, 0.4418], ["Si", 0.3333, 0.0, 0.4418], ["Si", 0.1667, 0.1667, 0.4418], ["Si", 0.3333, 0.5, 0.4418], ["Si", 0.5, 0.8333, 0.4418], ["Si", 0.5, 0.3333, 0.4418], ["Si", 0.6667, 0.6667, 0.4418], ["Si", 0.8333, 0.0, 0.4418], ["Si", 0.6667, 0.1667, 0.4418], ["Si", 0.8333, 0.5, 0.4418], ["Si", 0.0, 0.8333, 0.4418], ["Si", 0.0, 0.3333, 0.4418], ["C", 1.0, 0.5, 0.4279], ["C", 0.1667, 0.8333, 0.4279], ["C", 0.0, 0.0, 0.4279], ["C", 0.1667, 0.3333, 0.4279], ["C", 0.3333, 0.6667, 0.4279], ["C", 0.3333, 0.1667, 0.4279], ["C", 0.5, 0.5, 0.4279], ["C", 0.6667, 0.8333, 0.4279], ["C", 0.5, 1.0, 0.4279], ["C", 0.6667, 0.3333, 0.4279], ["C", 0.8333, 0.6667, 0.4279], ["C", 0.8333, 0.1667, 0.4279], ["Si", 1.0, 0.5, 0.3858], ["Si", 0.1667, 0.8333, 0.3858], ["Si", 0.0, 0.0, 0.3858], ["Si", 0.1667, 0.3333, 0.3858], ["Si", 0.3333, 0.6667, 0.3858], ["Si", 0.3333, 0.1667, 0.3858], ["Si", 0.5, 0.5, 0.3858], ["Si", 0.6667, 0.8333, 0.3858], ["Si", 0.5, 1.0, 0.3858], ["Si", 0.6667, 0.3333, 0.3858], ["Si", 0.8333, 0.6667, 0.3858], ["Si", 0.8333, 0.1667, 0.3858], ["C", 0.1667, 0.6667, 0.3717], ["C", 0.3333, 0.0, 0.3717], ["C", 0.1667, 0.1667, 0.3717], ["C", 0.3333, 0.5, 0.3717], ["C", 0.5, 0.8333, 0.3717], ["C", 0.5, 0.3333, 0.3717], ["C", 0.6667, 0.6667, 0.3717], ["C", 0.8333, 0.0, 0.3717], ["C", 0.6667, 0.1667, 0.3717], ["C", 0.8333, 0.5, 0.3717], ["C", 0.0, 0.8333, 0.3717], ["C", 0.0, 0.3333, 0.3717], ["H", 0.1667, 0.6667, 0.3479], ["H", 0.3333, 0.0, 0.3479], ["H", 0.1667, 0.1667, 0.3479], ["H", 0.3333, 0.5, 0.3479], ["H", 0.5, 0.8333, 0.3479], ["H", 0.5, 0.3333, 0.3479], ["H", 0.6667, 0.6667, 0.3479], ["H", 0.8333, 0.0, 0.3479], ["H", 0.6667, 0.1667, 0.3479], ["H", 0.8333, 0.5, 0.3479], ["H", 0.0, 0.8333, 0.3479], ["H", 0.0, 0.3333, 0.3479], ["Si", 0.0087, 0.5032, 0.0028], ["Si", 0.1727, 0.8318, 0.0014], ["Si", 0.003, 0.9963, 0.0], ["Si", 0.1632, 0.3275, 0.0005], ["Si", 0.3415, 0.6694, 0.0009], ["Si", 0.3343, 0.1636, 0.9985], ["Si", 0.5, 0.4993, 0.0001], ["Si", 0.67, 0.8328, 0.0006], ["Si", 0.5049, 0.0021, 0.0], ["Si", 0.6699, 0.3341, 0.0009], ["Si", 0.8402, 0.6651, 0.0], ["Si", 0.8367, 0.1694, 0.0021], ["C", 0.1743, 0.6685, 0.0155], ["C", 0.3374, 0.0011, 0.0139], ["C", 0.169, 0.1637, 0.0136], ["C", 0.3329, 0.4975, 0.0137], ["C", 0.5056, 0.836, 0.0145], ["C", 0.5005, 0.332, 0.0131], ["C", 0.6701, 0.6651, 0.0135], ["C", 0.8374, 0.0001, 0.0138], ["C", 0.6689, 0.1678, 0.0147], ["C", 0.8375, 0.4993, 0.0145], ["C", 0.0041, 0.832, 0.0142], ["C", 0.003, 0.3339, 0.0156], ["Si", 0.1683, 0.6672, 0.0567], ["Si", 0.3341, 0.0005, 0.0558], ["Si", 0.1673, 0.1658, 0.0558], ["Si", 0.3329, 0.4993, 0.0558], ["Si", 0.5009, 0.834, 0.0562], ["Si", 0.4995, 0.3326, 0.0556], ["Si", 0.6672, 0.6662, 0.0558], ["Si", 0.8341, 0.9999, 0.056], ["Si", 0.6667, 0.1668, 0.0563], ["Si", 0.8337, 0.4998, 0.0563], ["Si", 0.0006, 0.8331, 0.056], ["Si", 0.0007, 0.3335, 0.0567], ["C", 0.1667, 0.5, 0.0699], ["C", 0.3333, 0.8333, 0.0699], ["C", 0.1667, 1.0, 0.0699], ["C", 0.3333, 0.3333, 0.0699], ["C", 0.5, 0.6667, 0.0699], ["C", 0.5, 0.1667, 0.0699], ["C", 0.6667, 0.5, 0.0699], ["C", 0.8333, 0.8333, 0.0699], ["C", 0.6667, 1.0, 0.0699], ["C", 0.8333, 0.3333, 0.0699], ["C", 0.0, 0.6667, 0.0699], ["C", 0.0, 0.1667, 0.0699], ["Si", 0.1667, 0.5, 0.1121], ["Si", 0.3333, 0.8333, 0.1121], ["Si", 0.1667, 1.0, 0.1121], ["Si", 0.3333, 0.3333, 0.1121], ["Si", 0.5, 0.6667, 0.1121], ["Si", 0.5, 0.1667, 0.1121], ["Si", 0.6667, 0.5, 0.1121], ["Si", 0.8333, 0.8333, 0.1121], ["Si", 0.6667, 1.0, 0.1121], ["Si", 0.8333, 0.3333, 0.1121], ["Si", 0.0, 0.6667, 0.1121], ["Si", 0.0, 0.1667, 0.1121], ["C", 0.1667, 0.6667, 0.1261], ["C", 0.3333, 0.0, 0.1261], ["C", 0.1667, 0.1667, 0.1261], ["C", 0.3333, 0.5, 0.1261], ["C", 0.5, 0.8333, 0.1261], ["C", 0.5, 0.3333, 0.1261], ["C", 0.6667, 0.6667, 0.1261], ["C", 0.8333, 0.0, 0.1261], ["C", 0.6667, 0.1667, 0.1261], ["C", 0.8333, 0.5, 0.1261], ["C", 0.0, 0.8333, 0.1261], ["C", 0.0, 0.3333, 0.1261], ["Si", 0.1667, 0.6667, 0.1681], ["Si", 0.3333, 0.0, 0.1681], ["Si", 0.1667, 0.1667, 0.1681], ["Si", 0.3333, 0.5, 0.1681], ["Si", 0.5, 0.8333, 0.1681], ["Si", 0.5, 0.3333, 0.1681], ["Si", 0.6667, 0.6667, 0.1681], ["Si", 0.8333, 0.0, 0.1681], ["Si", 0.6667, 0.1667, 0.1681], ["Si", 0.8333, 0.5, 0.1681], ["Si", 0.0, 0.8333, 0.1681], ["Si", 0.0, 0.3333, 0.1681], ["C", 1.0, 0.5, 0.182], ["C", 0.1667, 0.8333, 0.182], ["C", 0.0, 0.0, 0.182], ["C", 0.1667, 0.3333, 0.182], ["C", 0.3333, 0.6667, 0.182], ["C", 0.3333, 0.1667, 0.182], ["C", 0.5, 0.5, 0.182], ["C", 0.6667, 0.8333, 0.182], ["C", 0.5, 1.0, 0.182], ["C", 0.6667, 0.3333, 0.182], ["C", 0.8333, 0.6667, 0.182], ["C", 0.8333, 0.1667, 0.182], ["Si", 1.0, 0.5, 0.2242], ["Si", 0.1667, 0.8333, 0.2242], ["Si", 0.0, 0.0, 0.2242], ["Si", 0.1667, 0.3333, 0.2242], ["Si", 0.3333, 0.6667, 0.2242], ["Si", 0.3333, 0.1667, 0.2242], ["Si", 0.5, 0.5, 0.2242], ["Si", 0.6667, 0.8333, 0.2242], ["Si", 0.5, 1.0, 0.2242], ["Si", 0.6667, 0.3333, 0.2242], ["Si", 0.8333, 0.6667, 0.2242], ["Si", 0.8333, 0.1667, 0.2242], ["C", 0.1667, 0.6667, 0.2382], ["C", 0.3333, 0.0, 0.2382], ["C", 0.1667, 0.1667, 0.2382], ["C", 0.3333, 0.5, 0.2382], ["C", 0.5, 0.8333, 0.2382], ["C", 0.5, 0.3333, 0.2382], ["C", 0.6667, 0.6667, 0.2382], ["C", 0.8333, 0.0, 0.2382], ["C", 0.6667, 0.1667, 0.2382], ["C", 0.8333, 0.5, 0.2382], ["C", 0.0, 0.8333, 0.2382], ["C", 0.0, 0.3333, 0.2382], ["H", 0.1667, 0.6667, 0.262], ["H", 0.3333, 0.0, 0.262], ["H", 0.1667, 0.1667, 0.262], ["H", 0.3333, 0.5, 0.262], ["H", 0.5, 0.8333, 0.262], ["H", 0.5, 0.3333, 0.262], ["H", 0.6667, 0.6667, 0.262], ["H", 0.8333, 0.0, 0.262], ["H", 0.6667, 0.1667, 0.262], ["H", 0.8333, 0.5, 0.262], ["H", 0.0, 0.8333, 0.262], ["H", 0.0, 0.3333, 0.262], ["O", 0.9844, 0.665, 0.7936], ["O", 0.8594, 0.0785, 0.7528], ["Sm", 1.0, 0.6992, 0.7409], ["Sm", 0.6016, 0.287, 0.7255], ["O", 0.4571, 0.7455, 0.7656], ["Sm", 0.2829, 0.5097, 0.7478], ["O", 0.1434, 0.307, 0.9644], ["O", 0.7585, 0.3923, 0.8942], ["O", 0.0763, 0.3627, 0.7807], ["O", 0.9282, 0.7971, 0.8407], ["O", 0.2857, 0.3475, 0.8565], ["Zr", 0.8043, 0.4691, 0.6715], ["O", 0.5865, 0.9327, 0.8602], ["O", 0.9782, 0.4945, 0.6442], ["Sm", 0.1656, 0.5772, 0.675], ["O", 0.0269, 0.5151, 0.9667], ["O", 0.8383, 0.1746, 0.6445], ["O", 0.6556, 0.327, 0.6441], ["O", 0.6665, 0.8405, 0.645], ["O", 0.7926, 0.2994, 0.6983], ["Sm", 0.9282, 0.1118, 0.8015], ["Sm", 0.8625, 0.365, 0.9359], ["O", 0.779, 0.2005, 0.8147], ["Sm", 0.2858, 0.3157, 0.6772], ["Sm", 0.9286, 0.0978, 0.9314], ["O", 0.1573, 0.2828, 0.7245], ["O", 0.72, 0.6303, 0.8845], ["O", 0.0115, 0.0224, 0.6463], ["Sm", 0.9141, 0.6065, 0.8712], ["O", 0.1899, 0.8924, 0.7639], ["Sm", 0.1502, 0.9509, 0.9304], ["O", 0.6732, 0.3368, 0.9641], ["O", 0.471, 0.4724, 0.6445], ["O", 0.8423, 0.1814, 0.966], ["O", 0.8053, 0.6488, 0.6462], ["Sm", 0.7041, 0.8483, 0.7482], ["Sm", 0.2117, 0.1111, 0.7446], ["O", 0.3701, 0.1994, 0.7074], ["O", 0.5406, 0.1779, 0.8568], ["O", 0.2807, 0.7453, 0.846], ["Sm", 0.5847, 0.647, 0.6761], ["O", 0.4442, 0.1717, 0.7645], ["Sm", 0.7796, 0.2164, 0.8666], ["Sm", 0.2165, 0.5171, 0.8671], ["O", 0.3267, 0.1678, 0.6458], ["O", 0.8018, 0.714, 0.7552], ["Sm", 0.5186, 0.1932, 0.9296], ["O", 0.7841, 0.3604, 0.7615], ["Sm", 0.5445, 0.4264, 0.8637], ["Zr", 0.4044, 0.9583, 0.8639], ["Zr", 0.147, 0.1372, 0.8584], ["O", 0.1326, 0.1355, 0.904], ["Sm", 0.9527, 0.8457, 0.6758], ["Sm", 0.3076, 0.4029, 0.9302], ["Sm", 0.7555, 0.8415, 0.8633], ["O", 0.0599, 0.7341, 0.9064], ["Sm", 0.338, 0.0115, 0.6762], ["O", 0.0042, 0.9868, 0.963], ["Sm", 0.9409, 0.2982, 0.7347], ["O", 0.5128, 0.0113, 0.9637], ["O", 0.755, 0.8633, 0.7001], ["O", 0.3317, 0.1553, 0.961], ["O", 0.5583, 0.6273, 0.8349], ["O", 0.1578, 0.3702, 0.6465], ["O", 0.9873, 0.4484, 0.8511], ["O", 0.8493, 0.6608, 0.9638], ["O", 0.5056, 0.004, 0.6462], ["O", 0.6633, 0.4932, 0.6991], ["Sm", 0.497, 0.7879, 0.8171], ["O", 0.1224, 0.9309, 0.711], ["O", 0.1262, 0.5611, 0.7309], ["O", 0.1579, 0.8308, 0.6483], ["O", 0.3787, 0.9518, 0.9083], ["O", 0.3505, 0.6851, 0.6462], ["O", 0.3777, 0.635, 0.9053], ["O", 0.5159, 0.0261, 0.7126], ["O", 0.3592, 0.6806, 0.9646], ["O", 0.6719, 0.83, 0.9641], ["O", 0.4941, 0.5014, 0.9634], ["O", 0.7117, 0.4485, 0.8251], ["Sm", 0.5851, 0.2182, 0.8056], ["Sm", 0.4057, 0.9332, 0.7567], ["O", 0.7657, 0.8808, 0.9112], ["O", 0.98, 0.637, 0.6927], ["O", 0.7238, 0.1278, 0.9135], ["Sm", 0.6902, 0.0296, 0.6756], ["Sm", 0.1914, 0.6584, 0.9334], ["Sm", 0.6883, 0.6505, 0.9348], ["O", 0.1803, 0.8258, 0.9651], ["O", 0.0817, 0.4191, 0.9092], ["O", 0.4736, 0.3611, 0.9096], ["O", 0.427, 0.9664, 0.8079], ["Sm", 0.7681, 0.6651, 0.8042], ["O", 0.2381, 0.0079, 0.8585], ["O", 0.372, 0.549, 0.7013], ["O", 0.1283, 0.0862, 0.8089], ["Sm", 0.5522, 0.8815, 0.9291], ["Sm", 0.9401, 0.4435, 0.8024], ["Sm", 0.1506, 0.8813, 0.8141], ["O", 0.9373, 0.0993, 0.8552], ["O", 0.7357, 0.876, 0.8023]]}, "definitions": "The barrier for holes is the channel's valence edge less the insulator's, and that for electrons is the insulator's conduction edge less the channel's. By our own rule, the glass's valence edge passes over one filled level for every 20 anions, which in oxides usually puts it 0.2 to 0.7 eV under the highest, and with nitrogen can put it further. Its conduction edge passes over up to as many empty levels that are spread over fewer than ten atoms.", "notes_on_the_results": {"caveats": ["Half or more of this design's stacks partly crystallised, so its mean barriers aren't those of a wholly amorphous insulator."]}, "run_times": ["r²SCAN and HSE06 on the channel's crystal in our DFT code (8 atoms): 8 s on 16 vCPUs (Intel Xeon).", "melt, quench and vibrations of the glass with PET-MAD, 6 runs (97 atoms): 1,424 to 1,512 s each on 4 vCPUs (AMD EPYC).", "r²SCAN relaxation of the glass in our DFT code, 6 runs (97 atoms): 124 to 376 s each on 16 vCPUs (AMD EPYC, Intel Xeon).", "levels of the glass in our DFT code, once with HSE06 and twice with dielectric-dependent PBE0, 6 runs (97 atoms): 243 to 1,049 s each on 16 vCPUs (AMD EPYC, Intel Xeon).", "melt and quench of the insulator on the channel with PET-MAD, 10 runs (269 atoms): 1,135 to 3,112 s each on 16 vCPUs (AMD EPYC).", "r²SCAN relaxation of the stack in our DFT code, 10 runs (365 atoms): 235 to 446 s each on 16 vCPUs (AMD EPYC)."]}